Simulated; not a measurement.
{"property": "hyperfine couplings of a paramagnetic defect, as ESR and ENDOR would see them", "host": "monoclinic ZrO₂", "formula": "ZrO2", "defect": "N on a site of O next to N on a site of O", "symbol": "N_O–N_O", "charge": -1, "spin_S": "1/2", "lies_on": "site 1 of O's 2 kinds (4 Zr at a mean 2.21 Å in the crystal) and site 1 of O's 2 kinds (4 Zr at a mean 2.21 Å in the crystal)", "method": "Every coupling is calculated by DFT, and not measured, in the plane-wave PAW program VASP 6.6.1 (a patched build), with the tensors as in Szász, Hornos, Marsman and Gali (Phys. Rev. B 88, 075202). Each is under its method's name: the screened hybrid HSE06; DD-PBE0, an unscreened hybrid with a share of 1/ε∞ = 0.206 of exact exchange (with ε∞ from r²SCAN in our DFT code); the meta-GGA r²SCAN; or the GGA PBEsol. With less exact exchange a trapped carrier tends to spread further. The cell has 144 sites, on r²SCAN's lattice from our DFT code, with the Γ point alone, a cutoff of 400 eV and the PAW files N, O and Zr_sv_GW. The starting structure and the spin came from an earlier search over sites, shapes and spins, in r²SCAN and HSE06 in our DFT code. HSE06 relaxed it at that spin, aiming at forces under 0.05 eV/Å. Each method was then made self-consistent at that one structure and spin, from HSE06's orbitals. The contact term includes VASP's perturbative term for the core's polarisation at N and O, which VASP finds with a GGA's potential in every method. It leaves out the frozen core's polarisation at Zr. The calculation is scalar-relativistic, with no spin–orbit coupling, and so has no g shift and no orbital term. It has no vibrations either. Nuclear spins, moments and abundances are from EasySpin's table, after Stone (IAEA INDC(NDS)-0658 and 0650).", "lab_check": "For nuclei other than transition-metal guests' own, the method passed its check against 73 measured couplings of 45 centres: HSE06's median error in a coupling's size was 7%, with 65 within 30%. DD-PBE0's was 7%, r²SCAN's 10% and PBEsol's 19%. HSE06's median error in 16 measured quadrupole couplings' sizes was 8%, and 58 of 71 centres had the point group of their source's model. Signs weren't checked, and many of the measured values were read from abstracts or from others' tables. Another 8 measured centres have no finished calculation.", "known_error": "In tests in HSE06 on a few centres, the largest coupling of the atom with the most spin changed by up to 7% in a cell twice as large (5 centres, in SiC, AlN, Si₃N₄ and HfO₂), by up to 3% with a higher cutoff and finer grids (9 centres), and by under 1% when relaxed further (10). In the first two of those tests, weaker couplings changed by up to 11% and 6%. All of those were at the Γ point. For five more centres in smaller cells of InGaZnO₄, In₂O₃ and ZnO, three of them at a mean-value point, the higher cutoff and finer grids changed none by over 4%. In narrower gaps the spin reaches further, and the errors are larger: for Se⁺ in Si, in PBEsol, 512 sites on a mesh changed the nearest Si's coupling by about 20%, and a weaker one by over a factor of two. Each PAW file was tested on a few small radicals or free ions, against all-electron X2C in PySCF in the same functional, with the coupling's operator by our own code. Each isotope below has VASP's error in a for the worst test with s-like spin, and for the worst with pure p or d spin, whose a comes from polarisation alone, where there was such a test. Those errors are percentages of the all-electron HSE06 value, and a positive one lies on the side away from zero. With p or d spin, much of r²SCAN's and PBEsol's difference from HSE06 in a is this error in the core's treatment, so b and the atoms' spins compare the functionals more fairly. The field gradients weren't tested in that way. Quadrupole couplings of B, Zn, Ga, Ge and In may be somewhat off. Searching 61 defects again, with three times the random moves, found a lower state at 7 of their 183 stable charges (4%).", "definitions": "Couplings are for H = S·A·I, with the state's whole spin S, and include the sign of the isotope's magnetic moment. The isotropic part a is the contact term. The axial part b is half of the dipolar principal value of largest size, so an axial tensor has a + 2b along its axis and a − b across it. At g = 2, 28.0 MHz splits a line by 1 mT. Vzz is the electric field gradient's principal value of largest size, and η is |Vxx − Vyy|/|Vzz|. In the methods other than HSE06, b and Vzz are from the principal values whose axes lie nearest to HSE06's. An atom's spin is the net spin, in electrons, of all the space that is nearer to it than to any other atom, so a vacancy's is shared among its neighbours. The parts by angular momentum are those within its PAW sphere, which misses much of a diffuse orbital and can take in some of a neighbour's. Places are in Å from the defect's middle. They and the axes are in the Cartesian frame of the primitive cell below. A small v is a vacancy.", "notes": ["In the search this charge was never the lowest, at any Fermi level in the gap, so it would be seen only out of equilibrium, as after light or irradiation.", "A small a of Zr is rough, and wasn't used in finding the point group. The couplings were calculated with VASP's fine grid doubled. "], "structure_in_HSE06": {"in_words": "One N lies on a 4-fold site of O, with 4 Zr at 2.12 to 2.27 Å, 1 N at 2.48 Å and 3 O at 2.62 to 2.73 Å. One N lies on a 4-fold site of O, with 4 Zr at 2.12 to 2.27 Å, 1 N at 2.48 Å and 3 O at 2.62 to 2.73 Å. Those two atoms are 2.48 Å apart.", "atoms_as_element_x_y_z_spin": ["N 0.25 -1.21 0.13 0.43", "N -0.25 1.21 -0.13 0.43", "Zr 0.91 0.23 1.55 0.00", "Zr -0.91 -0.23 -1.55 0.00", "Zr -1.33 -2.35 1.10 0.01", "Zr 1.33 2.34 -1.10 0.01", "Zr -1.32 2.78 1.11 0.01", "Zr 1.32 -2.78 -1.11 0.01", "O -2.15 -1.70 -0.79 0.00", "O 2.15 1.70 0.79 0.00", "O 0.22 1.34 -2.79 0.00", "O -0.22 -1.34 2.80 0.00", "O 0.67 -1.35 -2.56 0.00", "O -0.66 1.35 2.56 0.00", "O 0.23 3.94 0.13 0.01", "O -0.22 -3.95 -0.12 0.01", "O -2.65 0.89 -1.85 0.01", "O 2.65 -0.90 1.85 0.01", "O -2.10 3.49 -0.79 0.01", "O 2.10 -3.49 0.79 0.01"]}, "spin_on_all_atoms_by_element": {"HSE06": {"N": 0.86, "O": 0.1, "Zr": 0.04}, "DD-PBE0": {"N": 0.85, "O": 0.11, "Zr": 0.04}, "r²SCAN": {"N": 0.83, "O": 0.13, "Zr": 0.04}, "PBEsol": {"N": 0.77, "O": 0.16, "Zr": 0.07}}, "isotopes": {"¹⁴N": {"I": "1", "γ/2π_MHz/T": 3.078, "Q_barn": 0.02044, "natural_abundance_percent": 99.632, "tests_on_radicals": {"with s-like spin": {"all_electron_a_in_HSE06_MHz": 127, "VASP's_error_percent": {"HSE06": 2, "r²SCAN": 13, "PBEsol": 5}}, "with pure p spin": {"all_electron_a_in_HSE06_MHz": 26.2, "VASP's_error_percent": {"HSE06": 6, "r²SCAN": 67, "PBEsol": 22}}, "VASP's_error_in_b_in_HSE06_percent": 3}}, "⁹¹Zr": {"I": "5/2", "γ/2π_MHz/T": -3.975, "Q_barn": -0.176, "natural_abundance_percent": 11.22, "tests_on_radicals": {"with pure d spin": {"all_electron_a_in_HSE06_MHz": 241, "VASP's_error_percent": {"HSE06": 16, "r²SCAN": 58}}, "with s-like spin": {"all_electron_a_in_HSE06_MHz": -255, "VASP's_error_percent": {"HSE06": -12, "r²SCAN": -9, "PBEsol": -10}}, "VASP's_error_in_b_in_HSE06_percent": 0}}, "¹⁷O": {"I": "5/2", "γ/2π_MHz/T": -5.774, "Q_barn": -0.0256, "natural_abundance_percent": 0.038, "tests_on_radicals": {"with s-like spin": {"all_electron_a_in_HSE06_MHz": -275, "VASP's_error_percent": {"HSE06": 3, "r²SCAN": 15, "PBEsol": 6}}, "with pure p spin": {"all_electron_a_in_HSE06_MHz": -58.8, "VASP's_error_percent": {"HSE06": 5, "r²SCAN": 69, "PBEsol": 19}}, "VASP's_error_in_b_in_HSE06_percent": 2}}}, "about_the_shells": "No symmetry was imposed on the runs. The approximate point group has those of the crystal's operations that keep the nearby atoms within 0.07 Å (0.2 Å in a flexible network, if its bonds match), and the main spins and their couplings within 15%, in HSE06 or on a mesh if one was run. Spins and tensors are averaged over it, since the supercell and its k-point often have less symmetry than the defect. Where they split like nuclei by more than that, the group found is too low. A shell is the nuclei of one element that lie about as far from the defect's middle and whose principal values match within about 5% of the largest, by symmetry or by chance. Its values are their mean, and its place, neighbours and axis are those of one of them. Only the defect's own atoms, those with the most spin and the most strongly coupled are given, and none that lies nearly as close to the defect's image in the next cell. The values are for one frozen structure, whose spin can be gathered on fewer atoms than ESR finds. A real centre that hops or tunnels between like distortions shows their average, and one on another of the host's sites may differ.", "approximate_point_group": "Ci", "shells": [{"nucleus": "¹⁴N", "count": 2, "role": "the defect's own and the one with the most spin in HSE06", "place_Å": "0.25 -1.21 0.13", "neighbours": "4 Zr at 2.12 to 2.27 Å", "spin_on_each_atom": {"HSE06": 0.43, "DD-PBE0": 0.424, "r²SCAN": 0.415, "PBEsol": 0.386}, "spin_in_its_sphere_in_HSE06": {"s": 0.011, "p": 0.288}, "isotropic_a_MHz": {"HSE06": 16.8, "DD-PBE0": 15.5, "r²SCAN": 26.7, "PBEsol": 12.0}, "core's_part_of_a_in_HSE06_MHz": -21.0, "axial_b_MHz": {"HSE06": 20.5, "DD-PBE0": 20.2, "r²SCAN": 20.1, "PBEsol": 17.7}, "principal_values_in_HSE06_MHz": [57.7, -3.88, -3.53], "axis_of_b_in_HSE06": "-0.28 0.89 -0.35", "quadrupole_coupling_eQVzz/h_MHz": {"HSE06": 3.68, "DD-PBE0": 3.64, "r²SCAN": 3.52, "PBEsol": 3.28}, "η_in_HSE06": 0.15}, {"nucleus": "⁹¹Zr", "count": 2, "place_Å": "-1.32 2.78 1.11", "from_the_nearest_atom_with_the_most_spin_Å": 2.27, "neighbours": "6 O at 2.07 to 2.27 Å and 1 N at 2.27 Å", "spin_on_each_atom": {"HSE06": 0.009, "DD-PBE0": 0.009, "r²SCAN": 0.008, "PBEsol": 0.01}, "spin_in_its_sphere_in_HSE06": {"s": 0.002, "p": 0.002, "d": 0.003, "f": 0.001}, "isotropic_a_MHz": {"HSE06": -12.8, "DD-PBE0": -12.6, "r²SCAN": -11.0, "PBEsol": -10.5}, "axial_b_MHz": {"HSE06": -3.25, "DD-PBE0": -3.24, "r²SCAN": -3.18, "PBEsol": -3.18}, "principal_values_in_HSE06_MHz": [-19.3, -9.7, -9.44], "axis_of_b_in_HSE06": "-0.33 0.76 0.56", "quadrupole_coupling_eQVzz/h_MHz": {"HSE06": -20.4, "DD-PBE0": -20.2, "r²SCAN": -20.0, "PBEsol": -19.3}, "η_in_HSE06": 0.4}, {"nucleus": "⁹¹Zr", "count": 2, "place_Å": "-1.33 -2.35 1.10", "from_the_nearest_atom_with_the_most_spin_Å": 2.18, "neighbours": "6 O at 2.05 to 2.30 Å and 1 N at 2.18 Å", "spin_on_each_atom": {"HSE06": 0.008, "DD-PBE0": 0.009, "r²SCAN": 0.008, "PBEsol": 0.012}, "spin_in_its_sphere_in_HSE06": {"s": 0.002, "p": 0.001, "d": 0.003, "f": 0.001}, "isotropic_a_MHz": {"HSE06": -10.9, "DD-PBE0": -11.0, "r²SCAN": -9.46, "PBEsol": -10.7}, "axial_b_MHz": {"HSE06": -2.67, "DD-PBE0": -2.67, "r²SCAN": -2.69, "PBEsol": -2.64}, "principal_values_in_HSE06_MHz": [-16.2, -8.79, -7.68], "axis_of_b_in_HSE06": "0.93 0.19 -0.31", "quadrupole_coupling_eQVzz/h_MHz": {"HSE06": -22.3, "DD-PBE0": -22.2, "r²SCAN": -21.9, "PBEsol": -21.8}, "η_in_HSE06": 0.61}, {"nucleus": "⁹¹Zr", "count": 2, "place_Å": "-0.91 -0.23 -1.55", "from_the_nearest_atom_with_the_most_spin_Å": 2.12, "neighbours": "5 O at 2.07 to 2.30 Å and 2 N at 2.12 to 2.26 Å", "spin_on_each_atom": {"HSE06": 0.0, "DD-PBE0": 0.001, "r²SCAN": 0.002, "PBEsol": 0.007}, "spin_in_its_sphere_in_HSE06": {"s": -0.002, "p": 0.001, "d": -0.002, "f": 0.001}, "isotropic_a_MHz": {"HSE06": 11.3, "DD-PBE0": 10.8, "r²SCAN": 8.14, "PBEsol": 8.02}, "axial_b_MHz": {"HSE06": -3.06, "DD-PBE0": -3.09, "r²SCAN": -3.16, "PBEsol": -3.3}, "principal_values_in_HSE06_MHz": [14.5, 14.1, 5.13], "axis_of_b_in_HSE06": "-0.47 0.75 -0.47", "quadrupole_coupling_eQVzz/h_MHz": {"HSE06": 31.0, "DD-PBE0": 31.0, "r²SCAN": 30.3, "PBEsol": 30.5}, "η_in_HSE06": 0.95}, {"nucleus": "¹⁷O", "count": 2, "place_Å": "-0.22 -3.95 -0.12", "from_the_nearest_atom_with_the_most_spin_Å": 2.79, "neighbours": "4 Zr at 2.15 to 2.30 Å", "spin_on_each_atom": {"HSE06": 0.014, "DD-PBE0": 0.014, "r²SCAN": 0.015, "PBEsol": 0.018}, "spin_in_its_sphere_in_HSE06": {"p": 0.011}, "isotropic_a_MHz": {"HSE06": -3.4, "DD-PBE0": -3.25, "r²SCAN": -4.2, "PBEsol": -2.45}, "core's_part_of_a_in_HSE06_MHz": 1.76, "axial_b_MHz": {"HSE06": -2.38, "DD-PBE0": -2.42, "r²SCAN": -2.65, "PBEsol": -2.77}, "principal_values_in_HSE06_MHz": [-8.16, -1.04, -1.0], "axis_of_b_in_HSE06": "0.24 0.95 0.21", "quadrupole_coupling_eQVzz/h_MHz": {"HSE06": 0.66, "DD-PBE0": 0.66, "r²SCAN": 0.67, "PBEsol": 0.66}, "η_in_HSE06": 0.97}, {"nucleus": "¹⁷O", "count": 2, "place_Å": "2.65 -0.90 1.85", "from_the_nearest_atom_with_the_most_spin_Å": 2.97, "neighbours": "3 Zr at 2.04 to 2.13 Å", "spin_on_each_atom": {"HSE06": 0.006, "DD-PBE0": 0.006, "r²SCAN": 0.007, "PBEsol": 0.008}, "spin_in_its_sphere_in_HSE06": {"p": 0.005}, "isotropic_a_MHz": {"HSE06": -3.19, "DD-PBE0": -3.12, "r²SCAN": -3.29, "PBEsol": -2.75}, "core's_part_of_a_in_HSE06_MHz": 0.86, "axial_b_MHz": {"HSE06": -1.26, "DD-PBE0": -1.29, "r²SCAN": -1.46, "PBEsol": -1.53}, "principal_values_in_HSE06_MHz": [-5.71, -2.03, -1.82], "axis_of_b_in_HSE06": "0.98 -0.15 0.09", "quadrupole_coupling_eQVzz/h_MHz": {"HSE06": -0.61, "DD-PBE0": -0.57, "r²SCAN": -0.47, "PBEsol": -0.43}, "η_in_HSE06": 0.55}, {"nucleus": "¹⁷O", "count": 2, "place_Å": "2.10 -3.49 0.79", "from_the_nearest_atom_with_the_most_spin_Å": 3.01, "neighbours": "3 Zr at 2.05 to 2.17 Å", "spin_on_each_atom": {"HSE06": 0.011, "DD-PBE0": 0.012, "r²SCAN": 0.013, "PBEsol": 0.015}, "spin_in_its_sphere_in_HSE06": {"p": 0.009}, "isotropic_a_MHz": {"HSE06": -1.83, "DD-PBE0": -1.73, "r²SCAN": -2.55, "PBEsol": -1.28}, "core's_part_of_a_in_HSE06_MHz": 1.41, "axial_b_MHz": {"HSE06": -1.85, "DD-PBE0": -1.89, "r²SCAN": -2.11, "PBEsol": -2.18}, "principal_values_in_HSE06_MHz": [-5.53, 0.07, -0.02], "axis_of_b_in_HSE06": "-0.62 0.78 0.09", "quadrupole_coupling_eQVzz/h_MHz": {"HSE06": -0.65, "DD-PBE0": -0.62, "r²SCAN": -0.52, "PBEsol": -0.51}, "η_in_HSE06": 0.27}, {"nucleus": "¹⁷O", "count": 2, "place_Å": "0.67 -1.35 -2.56", "from_the_nearest_atom_with_the_most_spin_Å": 2.73, "neighbours": "4 Zr at 2.15 to 2.26 Å", "spin_on_each_atom": {"HSE06": 0.004, "DD-PBE0": 0.005, "r²SCAN": 0.006, "PBEsol": 0.008}, "spin_in_its_sphere_in_HSE06": {"p": 0.005}, "isotropic_a_MHz": {"HSE06": -0.9, "DD-PBE0": -0.87, "r²SCAN": -1.07, "PBEsol": -0.75}, "core's_part_of_a_in_HSE06_MHz": 0.77, "axial_b_MHz": {"HSE06": -1.14, "DD-PBE0": -1.18, "r²SCAN": -1.33, "PBEsol": -1.52}, "principal_values_in_HSE06_MHz": [-3.18, 0.48, 0.01], "axis_of_b_in_HSE06": "0.29 -0.21 0.93", "quadrupole_coupling_eQVzz/h_MHz": {"HSE06": -0.73, "DD-PBE0": -0.73, "r²SCAN": -0.73, "PBEsol": -0.7}, "η_in_HSE06": 0.63}], "agreement_between_methods": {"about": "Each is against HSE06. The overlap is 1 − Σ|s − s′|/Σ(|s| + |s′|) over all atoms, and is 1 where their spins are the same. The counts and the mean are over the shells above that have a principal value of 5 MHz or more in HSE06, and the mean is of the changes' sizes, in the principal value whose axis lies nearest to that of HSE06's largest. DD-PBE0 has nearly HSE06's share of exact exchange in this host, so their agreement is little test.", "DD-PBE0": {"overlap_of_the_atoms'_spins": 0.99, "shells_with_the_same_sign_of_a": "7 of 7", "same_strongest_shell": true, "mean_change_in_the_largest_principal_value_percent": 1}, "r²SCAN": {"overlap_of_the_atoms'_spins": 0.97, "shells_with_the_same_sign_of_a": "7 of 7", "same_strongest_shell": true, "mean_change_in_the_largest_principal_value_percent": 15}, "PBEsol": {"overlap_of_the_atoms'_spins": 0.91, "shells_with_the_same_sign_of_a": "7 of 7", "same_strongest_shell": true, "mean_change_in_the_largest_principal_value_percent": 9}}, "host_crystal": {"space_group": "P2_1/c", "primitive_cell_Å": ["5.1534 0.0000 -0.0098", "0.0000 5.2249 0.0000", "-0.8617 0.0000 5.2606"], "supercell_matrix": [[-1, -2, -1], [1, -2, 1], [-2, 1, 1]], "nearest_image_Å": 12.5}, "run_times": ["a rough start in PBEsol or PBEsol+U, an HSE06 relaxation, and the couplings in HSE06 and then in the three other methods, in VASP (144 atoms): 9,083 s on 16 vCPUs (AMD EPYC)."]}